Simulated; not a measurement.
{"formula": "Ag5Se2F2", "space_group": "C2/m", "property": "plasma frequency and Fermi velocity", "method": {"name": "r²SCAN", "program": "The DFT code and BoltzTraP2 26.3.1", "known_error": "In our tests on 28 metals, its plasma frequencies missed the measured ones by 13% in the median and were mostly too high, most of all in the magnets Fe and FeSn, at 1.7 and 2.6 times the measured."}, "notes": ["BoltzTraP2 interpolated the bands from 352 irreducible k-points. The sums over the Fermi surface are at 300 K, without spin–orbit coupling. The plasma frequency is Drude's, unscreened. All electrons are taken to have one mean free path λ, which isn't calculated. Correlations that make electrons heavier are left out."], "structure": {"cell": {"a": 13.261, "b": 4.121, "c": 7.469, "beta": 116.35}, "sites": [["Ag", "2a", 0, 0, 0], ["Ag", "4i", 0.1237, 0, 0.4315], ["Ag", "4i", 0.3311, 0, 0.9848], ["Se", "4i", 0.0964, 0, 0.7758], ["F", "4i", 0.3135, 0, 0.6586]], "relaxed_in": "r²SCAN", "starting_structure": "a calculated one from the Alexandria database"}, "values": {"plasma_frequency_eV": 1.65, "rms_fermi_velocity_1e5_m_per_s": 2.49, "resistivity_times_mean_free_path_1e-16_ohm_m2": 47.2, "lowest_plasma_frequency_eV": 1.23, "highest_plasma_frequency_eV": 2.12, "resistivity_times_mean_free_path_along_best_axis_1e-16_ohm_m2": 28.3, "resistivity_times_mean_free_path_along_worst_axis_1e-16_ohm_m2": 78.2}, "ground_state": {"method": "r²SCAN", "program": "dft", "energy_above_hull_meV_per_atom": 58, "magnetic_order": "none"}, "notes_on_the_results": {"notes": ["The plasma frequency is 2.12 eV along b, 1.48 at 24° from the normal to the ab plane and 1.23 at 2° from [10−1], with a root mean square of 1.65. On their own k-mesh, these sums have 0.34 states per eV and atom at the Fermi level.", "The resistivity times λ is 28.3 × 10⁻¹⁶ Ω m² along b, 64.7 at 23° from [101] and 78.2 at 11° from [10−1], with a harmonic mean of 47.2.", "The remaining notes are on the crystal's structure and ground state.", "Another structure of this formula, one from Alexandria in space group C2/m too but with its atoms arranged differently, lies 49 meV per atom below the crystal."]}, "run_times": {"this_property": ["r²SCAN single point with band energies, 3 runs (9 atoms, 270 k-points): from 18 s (bands at 137 k-points) to 40 s (bands at 352 k-points) on 16 vCPUs (Intel Xeon), summing to 82 s.", "BoltzTraP2, band interpolation and Boltzmann transport, 2 runs (9 atoms, 3 bands): 3 s (137 irreducible k-points) and 3 s (352 irreducible k-points) on 4 vCPUs (AMD EPYC).", "Together these used 22 vCPU-minutes."]}}